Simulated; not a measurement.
{"formula": "TlAgTcBr6", "space_group": "P312", "property": "magnetocrystalline anisotropy and orbital moments", "method": {"name": "r²SCAN with spin–orbit coupling, in the projected form, by second variation", "program": "dft", "known_error": "On insulators with first-row d³ or high-spin d⁵ ions in our tests, it missed the measured anisotropy by up to 0.35 meV per magnetic atom. On eight of those in the DFT code, second variation missed by up to 0.13 meV, which was half of that crystal's measured value, and gave the wrong sign for one with a tiny anisotropy. r²SCAN has no unique form for spins that can tilt. On 60 random magnets with small cells, in the DFT code but with older PAW data and coarser k-meshes, the spin–orbit part in its multicollinear form, which we trust less, differed from the projected form's by a median of 21%, and had the other sign for 6. In the projected form, second variation came within 10% of self-consistent runs for 56 of the 58 of those that had both."}, "notes": ["These values belong to the calculated collinear order, which may well not be the real one, and another order would have others.", "With so heavy an element, second variation can be a third off a self-consistent result.", "With 4d and 5d ions we have set three insulators against measurements, whose sizes are uncertain by a factor of two or three. For SrRu₂O₆ and NaOsO₃ r²SCAN gave the measured easy axis, but a smaller size, by up to about five times, or fifteen with canting left out. For (NH₄)₂ReF₆, with rubidium standing in for its ammonium, it gave about twice the size that a powder's susceptibility suggests, and the other sign.", "The anisotropy is for 0 K, and includes the dipolar energy. We haven't tested the orbital moments against measurements.", "The remaining notes are on the crystal's structure and ground state.", "Without a U, the gap in r²SCAN+rVV10 of a compound with moments on an open d shell can be several times too narrow.", "r²SCAN+rVV10 can choose the wrong magnetic order, or give one to a crystal that really has none."], "caution": "The crystal's structure or ground state is in some doubt; see the notes after the results.", "structure": {"cell": {"a": 7.058, "c": 6.655}, "sites": [["Tl", "1a", 0, 0, 0], ["Ag", "1d", "1/3", "2/3", 0.5], ["Tc", "1f", "2/3", "1/3", 0.5], ["Br", "6l", 0.387, 0.0338, 0.7211]], "relaxed_in": "r²SCAN+rVV10", "starting_structure": "a calculated one from the Alexandria database"}, "values": {"anisotropy_constant_MJ_per_m3": 0.065, "anisotropy_energy_meV_per_magnetic_atom": 0.12, "easy_axis": "[0 0.11 1]", "hard_axis": "[210]", "direction_is_clear_of_the_known_error": false, "orbital_moments_μB": {"spins along [0 0.11 1]": {"Tc": 0.033, "Br": 0.003}, "spins along [0 1 −0.12]": {"Tc": 0.034, "Br": 0.003}}}, "ground_state": {"method": "r²SCAN+rVV10", "program": "dft", "energy_above_hull_meV_per_atom": 64, "magnetic_order": "antiferromagnetic"}, "notes_on_the_results": {"notes": ["In the calculated order, spins are opposed in all of the Tc–Tc pairs at 6.65 Å and in 2/3 at 7.06 Å. The real crystal's pattern can be another.", "Spin–orbit coupling is added to the collinear state by second variation. In r²SCAN the spin moments within atomic spheres are Tc ±2.15, Br ±0.03 μB. Without spin–orbit coupling, and on a rough k-mesh, the gap is about 1.0 eV.", "The easiest direction comes out as [0 0.11 1]. Spins along [0 1 −0.12] cost 0.117 meV per magnetic atom more, and along [210], the hardest, 0.144. The barrier between the first two is K = 0.065 MJ/m³, to within about 0.002 from the k-points and their smearing. In our tests on insulators semilocal functionals have missed by as much as this K, so which direction is easiest is in some doubt. The order has less symmetry than the crystal, and this is for the domain whose spins are reversed by the shortest step along [110] and kept by that along b.", "In meV per magnetic atom, the energy along [0 1 −0.12] less that along [0 0.11 1] is made of +0.121 from spin–orbit coupling in second variation and −0.004 from the dipolar fields between the atoms (without a sample's shape). Half the change in each element's spin–orbit energy is Tl −0.010, Ag +0.034, Tc +0.071, Br +0.007. That splits what two elements cause together equally between them, and would add up to the first part if second order were exact.", "Orbital moments are means over a site's atoms, projected on orthogonalised (Löwdin) atomic orbitals, in second variation, and positive where parallel to the atom's spin.", "The dipolar part is summed over the spin density of the run without spin–orbit coupling. It leaves out each atom's field on itself, taking an atom to be all the points that lie nearest to it.", "In its projected form, r²SCAN sees the spin density only along the direction that is being tested, so a tilt of the spins away from that direction has no exchange field.", "The finest k-mesh has 144 points, with a smearing of 0.05 eV. The directions are compared by their free energies at that smearing. The PAW data and the cutoff, of 528 eV, are the defaults of the DFT code.", "The remaining notes are on the crystal's structure and ground state.", "In its magnetic order, a distortion strains the crystal by up to 0.9% and shifts atoms by up to 0.03 Å, which is averaged out in the structure that is given."]}, "run_times": {"this_property": ["r²SCAN single point (18 atoms, 18 k-points, spin-polarised): 16 s on 8 vCPUs (Intel Xeon).", "NumPy and SciPy, dipolar sum over the spin density: 13 s on 8 vCPUs (Intel Xeon).", "r²SCAN single point with force-theorem magnetic anisotropy, continued from the converged state, 2 runs (18 atoms, 18 k-points, spin-polarised): 64 s and 2.7 min (144-point k-mesh for the non-self-consistent bands) on 8 vCPUs (Intel Xeon).", "Together these used 34 vCPU-minutes."]}}